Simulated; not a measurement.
{"formula": "Ca5MgSe6", "space_group": "C2/m", "property": "band gap", "method": {"name": "HSE06, without phonons or spin–orbit coupling, but for the values that name the coupling", "program": "dft", "known_error": "In our tests on 150 semiconductors to which it gave 1 to 4 eV, HSE06 missed the measured gap by 0.3 eV on average, and was up to about 1 eV too narrow in ionic ones."}, "notes": ["The change that spin–orbit coupling makes to the gap is from HSE06 made self-consistent with it.", "In our tests on 16 gaps under 4 eV, HSE06 with the coupling was 0.2 eV narrower than measured on average, and it can be 1 eV narrower in an ionic crystal.", "Coordinates of k are in the reciprocal axes of the conventional cell."], "values": {"band_gap_eV": 3.08, "gap_type": "indirect", "valence_top_at": "Γ", "conduction_bottom_at": "zone-boundary point k = (0.5, 0.5, −0.5)", "least_direct_gap_eV": 3.71, "least_direct_gap_at": "Γ", "band_gap_with_spin_orbit_eV": 2.93, "least_direct_gap_with_spin_orbit_eV": 3.57}, "structure": {"cell": {"a": 7.151, "b": 12.388, "c": 7.148, "beta": 109.49}, "sites": [["Ca", "2a", 0, 0, 0], ["Ca", "4g", 0, 0.3319, 0], ["Ca", "4h", 0, 0.1663, 0.5], ["Mg", "2d", 0, 0.5, 0.5], ["Se", "4i", 0.2591, 0, 0.7428], ["Se", "8j", 0.2426, 0.3386, 0.7437]], "relaxed_in": "r²SCAN+rVV10", "starting_structure": "a calculated one from the Alexandria database"}, "ground_state": {"method": "r²SCAN+rVV10", "program": "dft", "energy_above_hull_meV_per_atom": 19, "band_gap_eV": 2.57, "magnetic_order": "none"}, "run_times": {"this_property": ["HSE06 single point with band energies, 2 runs (12 atoms): 18 s (18 k-points, bands at 4 k-points) and 33 s (36 k-points, bands at 2 k-points) on 16 vCPUs (AMD EPYC).", "r²SCAN+SOC single point with band energies (12 atoms, 3×3×3 k-mesh, with a search for the band edges over many further k-points): 12 s on 16 vCPUs (AMD EPYC).", "HSE06+SOC single point with band energies (12 atoms, 18 k-points, bands at 1 k-point): 88 s on 32 vCPUs (AMD EPYC).", "r²SCAN single point, 2 runs (12 atoms): 14 s (36 k-points) and 27 s (135 k-points) on 4 vCPUs (AMD EPYC).", "r²SCAN single point with band energies (12 atoms, 36 k-points, bands at 79 k-points): 9 s on 16 vCPUs (AMD EPYC).", "r²SCAN single point with band energies, 2 runs (12 atoms, 36 k-points): 18 s (bands at 8 k-points) and 19 s (bands at 33 k-points) on 4 vCPUs.", "Together these used 71 vCPU-minutes."]}}